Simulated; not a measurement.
{"material": "GaN with B on 25% of the cation sites, stress-free", "series": ["GaN with 12 X on cation sites, in a cell of 48 formula units, stress-free: the element X changes", "GaN with n B on cation sites, in a cell of 48 formula units, stress-free: the number n changes"], "method": "Plane-wave PAW DFT in our DFT code, with static nuclei, in a neutral periodic cell of 48 formula units, Ga36B12N48. Structures were searched with the learned potential PET-MAD, which also proposed the steps, and relaxed on r²SCAN+rVV10's forces at the k-point (¼, ¼, ¼). Values in r²SCAN, PBEsol and LDA are each relaxed again in that functional, on its own lattice, and HSE06's are single points on the r²SCAN+rVV10 structures. Energies, gaps and charges are taken on four k-points that include Γ, after a search for lower electronic states, which also tries spin in the main method, and in the others if the gap is narrow. A gap is between the last filled and the first empty level there, a defect's included. The smooth cutoff is centred at 570 eV, or 510 eV in HSE06. The cell's size and c/a are free, and it keeps its hexagonal shape. The cations are in one fixed quasi-random arrangement. Coordinations are Hoppe's effective ones, with their weighted bond lengths. The dopants' and vacancies' sites aren't searched again in the reversed state, so it can differ in energy. Uniform reversal is a climbing elastic band on which the columns of atoms along c are held in step. The atoms are otherwise free. A barrier is its top over the starting state. That top wasn't tested for a second unstable direction, so a lower way may lie beside it. The polarisation is half the charge that a reversal moves along c, by Berry phases. Those phases, and the images' and the reversed state's energies, are at (¼, ¼, ¼). The steepest slope is the field along c at which the band's own path would run downhill throughout. Nothing is relaxed in a field, so it only estimates the intrinsic coercive field. Real films switch by nuclei and moving walls, at lower fields. The free path holds no atoms, and its barrier depends on the cell's size. It was searched with PET-MAD, on which its way between the saddles rests. The other methods have only the saddle that is highest in the main one.", "known_errors": ["The checks against measurements give mean differences, for r²SCAN+rVV10 unless another method is named. Our marks were set beforehand. A value's is in brackets, and changes between compositions or stresses have to be within 50% of their size, with 80% going the right way.", "The polarisation, against the remanent one of AlScN, AlBN, AlYN, AlGdN, GaScN and ZnMgO films: 7% off on 15 values (mark 10%); the changes are 37% off; 6 of 6 go the right way. This met our marks.", "The steepest slope of a uniform reversal's energy against its polarisation, in stress-free cells, against alloy films' coercive fields: 4.0 times as large on 9 values (mark 50%). This missed our marks. In clamped AlScN it's 6 times. Films switch by nuclei and moving walls.", "That slope's relative changes, against those of coercive fields: the changes are 39% off; 12 of 14 go the right way. This met our marks.", "Barriers have no measured values. Other dopants weren't checked, nor the effects of vacancies.", "VASP's r²SCAN+rVV10 differs by 1% on 6 barriers (of 228 meV per formula unit on average).", "In undoped crystals, on 24 barriers (of 409 meV per formula unit on average), the differences from the RPA are 3% for r²SCAN+rVV10, 4% for r²SCAN, 8% for PBEsol, 4% for LDA and 2% for HSE06.", "The free path is searched twice, the second time harder, and the lower sound one is kept. ", "Our DFT code warns that the Berry phases' mesh is coarse, but 2×2×4 k-points changed 7 polarisations by 0.2% at most.", "Another quasi-random arrangement of the dopants changed 12 uniform barriers by 4% on average, and 19 meV per formula unit at most."], "starting_state": {"r²SCAN+rVV10": {"a_A": 3.019, "c_A": 4.964, "c_over_a": 1.644, "mean_u": 0.38, "least_and_most_buckling_of_a_column_A": [0.15, 0.82], "volume_per_cation_site_A3": 19.59, "by_element": {"Ga": {"coordination": 4.0, "bond_A": 1.927, "bader_charge_e": 1.66}, "B": {"coordination": 3.8, "bond_A": 1.625, "bader_charge_e": 2.21}, "N": {"coordination": 3.2, "bond_A": 1.783, "bader_charge_e": -1.8}}}, "gap_eV": {"r²SCAN+rVV10": 2.95, "HSE06": 3.86}}, "uniform_reversal": {"by the layered hexagonal structure": {"motion": "Each buckled layer flattens, and buckles the other way.", "barrier_meV_per_formula_unit": {"r²SCAN+rVV10": 351.1, "r²SCAN": 332.4, "PBEsol": 356.0, "LDA": 382.2, "HSE06": 338.1}, "polarisation_uC_per_cm2": {"r²SCAN+rVV10": 144.7, "r²SCAN": 143.8, "PBEsol": 144.8, "LDA": 147.9}, "steepest_slope_as_a_field_there_and_back_MV_per_cm": {"r²SCAN+rVV10": [29.1, 31.6], "r²SCAN": [28.5, 30.6], "PBEsol": [30.3, 32.9], "LDA": [32.9, 35.6]}, "reversed_state's_energy_meV_per_formula_unit": {"r²SCAN+rVV10": -0.7, "r²SCAN": -0.7, "PBEsol": -0.4, "LDA": -0.5}, "r²SCAN+rVV10": {"anions'_mean_travel_against_the_cations_A": 1.197, "effective_charge_of_an_anion_over_that_travel_e": -2.96, "images": {"charge_switched_uC_per_cm2": [0.0, 1.9, 14.2, 37.4, 67.9, 104.7, 147.0, 187.1, 223.1, 253.6, 277.0, 288.4, 289.4], "energy_meV_per_formula_unit": [0.0, 6.1, 41.9, 123.7, 219.8, 307.3, 352.2, 307.4, 222.0, 126.4, 38.2, 1.5, -0.7], "largest_force_left_eV_per_A": 0.08}}, "top": {"r²SCAN+rVV10": {"a_A": 3.058, "c_A": 5.248, "c_over_a": 1.716, "mean_u": 0.5025, "least_and_most_buckling_of_a_column_A": [-0.06, 0.01], "volume_per_cation_site_A3": 21.25, "by_element": {"Ga": {"coordination": 3.3, "bond_A": 1.888, "bader_charge_e": 1.68}, "B": {"coordination": 2.8, "bond_A": 1.487, "bader_charge_e": 2.26}, "N": {"coordination": 2.2, "bond_A": 1.665, "bader_charge_e": -1.83}}}, "gap_eV": {"r²SCAN+rVV10": 2.53, "HSE06": 3.42}}}}, "lowest_free_path_found": {"search": "PET-MAD relaxed 10 paths, towards 1 reversed state. The one that was kept, by its r²SCAN+rVV10 top, began as the route by the layered hexagonal structure, taken by single columns. It has 22 high summits in PET-MAD, of which r²SCAN+rVV10 refined 1.", "barrier_meV_per_formula_unit": {"r²SCAN+rVV10": 92.1, "r²SCAN": 81.8, "PBEsol": 94.0, "LDA": 102.4, "HSE06": 79.0}, "r²SCAN+rVV10": {"barrier_eV_per_cell": 4.42, "barrier_over_the_lowest_uniform_one": 0.26, "columns_at_the_top": {"under a fifth of the way": 6, "on their way": 4, "over four fifths of the way": 14}}, "top": {"r²SCAN+rVV10": {"a_A": 3.031, "c_A": 5.132, "c_over_a": 1.693, "mean_u": 0.5429, "least_and_most_buckling_of_a_column_A": [-1.01, 0.75], "volume_per_cation_site_A3": 20.41, "by_element": {"Ga": {"coordination": 3.9, "bond_A": 1.929, "bader_charge_e": 1.67}, "B": {"coordination": 3.5, "bond_A": 1.573, "bader_charge_e": 2.24}, "N": {"coordination": 2.8, "bond_A": 1.742, "bader_charge_e": -1.81}}}, "gap_eV": {"r²SCAN+rVV10": 2.87, "HSE06": 3.79}}}, "changes": {"from": "GaN, stress-free", "the barrier to uniform reversal by the layered hexagonal structure, in meV per formula unit": {"r²SCAN+rVV10": -139.1, "r²SCAN": -163.0, "PBEsol": -112.1, "LDA": -104.8, "HSE06": -151.6, "methods_agree_on_the_sign": "yes"}, "the barrier on the lowest free path found, in meV per formula unit": {"r²SCAN+rVV10": -34.1, "r²SCAN": -38.2, "PBEsol": -24.5, "LDA": -24.2, "HSE06": -37.4, "methods_agree_on_the_sign": "yes"}, "the polarisation that reverses by the layered hexagonal structure, in μC/cm²": {"r²SCAN+rVV10": 10.5, "r²SCAN": 10.3, "PBEsol": 11.1, "LDA": 11.3, "methods_agree_on_the_sign": "yes"}}, "r²SCAN+rVV10_structure_at_the_top_by_the_layered_hexagonal_structure": {"cell_A": [[9.174, 0.0, 0.0], [0.0, 10.593, 0.0], [0.0, 0.0, 10.495]], "fractional_positions": {"Ga": "0.9845 0.9889 0.9744; 0.1861 0.2412 0.9953; 0.9873 0.1730 0.1945; 0.1647 0.4262 0.1966; 0.0188 0.9982 0.4621; 0.1784 0.2469 0.4372; 0.0173 0.1617 0.7364; 0.1873 0.4207 0.7349; 0.0002 0.5084 0.9585; 0.9971 0.6624 0.2185; 0.1778 0.8987 0.1679; 0.0149 0.4983 0.4766; 0.1839 0.7475 0.4493; 0.0200 0.6753 0.7151; 0.1899 0.9164 0.7659; 0.3431 0.1537 0.2225; 0.5062 0.4271 0.2216; 0.4809 0.2541 0.4616; 0.3414 0.5057 0.9721; 0.4762 0.7680 0.9512; 0.5045 0.8929 0.2441; 0.4829 0.7406 0.4921; 0.4754 0.9298 0.6929; 0.8237 0.2450 0.9420; 0.6727 0.1788 0.2532; 0.6591 0.0014 0.4734; 0.8404 0.2543 0.4972; 0.6417 0.1778 0.6956; 0.8271 0.4187 0.7213; 0.6524 0.4886 0.9577; 0.8177 0.7571 0.9592; 0.8245 0.9069 0.2299; 0.6531 0.4990 0.4832; 0.8334 0.7460 0.4854; 0.6500 0.6589 0.7308; 0.8282 0.9200 0.7105", "B": "0.1596 0.7465 0.9790; 0.3973 0.0301 0.9894; 0.5104 0.2379 0.9889; 0.3287 0.9937 0.4530; 0.3323 0.1837 0.7214; 0.4829 0.4231 0.7191; 0.3463 0.6577 0.2149; 0.3340 0.4978 0.4578; 0.3383 0.6677 0.7227; 0.6539 0.0136 0.9676; 0.8309 0.4270 0.2169; 0.6672 0.6520 0.2182", "N": "0.9979 0.9894 0.1940; 0.1721 0.2489 0.2075; 0.0024 0.1694 0.4522; 0.1974 0.4218 0.4569; 0.0072 0.9898 0.7443; 0.1926 0.2469 0.7276; 0.0026 0.1650 0.9809; 0.1690 0.4145 0.9767; 0.9735 0.4874 0.2145; 0.2031 0.7304 0.2306; 0.0029 0.6689 0.4431; 0.1965 0.9223 0.4654; 0.0110 0.5026 0.7222; 0.2042 0.7428 0.6993; 0.0128 0.6840 0.9924; 0.1601 0.8877 0.9704; 0.3462 0.9848 0.1952; 0.4975 0.2570 0.2502; 0.3324 0.1318 0.4478; 0.4720 0.4302 0.4472; 0.3386 0.0461 0.7529; 0.4628 0.2751 0.6975; 0.3733 0.1612 0.9999; 0.5010 0.3781 0.9966; 0.3377 0.5233 0.1937; 0.5088 0.7133 0.2210; 0.3312 0.6317 0.4729; 0.4681 0.9188 0.4703; 0.3580 0.5178 0.7472; 0.4689 0.7500 0.7243; 0.2997 0.6834 0.9686; 0.5112 0.9459 0.9676; 0.6638 0.0026 0.2654; 0.8263 0.2866 0.2123; 0.6627 0.1794 0.4801; 0.8347 0.4261 0.5131; 0.6559 0.0022 0.6780; 0.8333 0.2393 0.7291; 0.6449 0.1574 0.9693; 0.8314 0.4205 0.9280; 0.6911 0.5110 0.2232; 0.7984 0.7332 0.2061; 0.6615 0.6696 0.5172; 0.8420 0.9173 0.4777; 0.6275 0.4772 0.7199; 0.8361 0.7453 0.7405; 0.6425 0.6636 0.9349; 0.7865 0.9376 0.9644"}}, "run_times": ["one route's r²SCAN+rVV10 relaxations and elastic bands in our DFT code, with starts and steps from PET-MAD (96 atoms): 1,042 s on 4 vCPUs (AMD EPYC).", "a search for paths with PET-MAD, and its r²SCAN+rVV10 saddles in our DFT code (96 atoms): 3,331 s on 8 vCPUs (AMD EPYC).", "a search for paths with PET-MAD, and its r²SCAN+rVV10 saddles in our DFT code (96 atoms): 4,085 s on 16 vCPUs (AMD EPYC).", "r²SCAN+rVV10 single points in our DFT code, with a search for lower electronic states and Bader charges (96 atoms): 235 s on 16 vCPUs (AMD EPYC).", "the phases, bands and saddle relaxed again in r²SCAN, in our DFT code, with steps from PET-MAD (96 atoms): 650 s on 8 vCPUs (AMD EPYC).", "r²SCAN single points in our DFT code, with a search for lower electronic states (96 atoms): 38 s on 16 vCPUs (AMD EPYC).", "the phases, bands and saddle relaxed again in PBEsol, in our DFT code, with steps from PET-MAD (96 atoms): 423 s on 8 vCPUs (AMD EPYC).", "PBEsol single points in our DFT code, with a search for lower electronic states (96 atoms): 32 s on 16 vCPUs (AMD EPYC).", "the phases, bands and saddle relaxed again in LDA, in our DFT code, with steps from PET-MAD (96 atoms): 405 s on 8 vCPUs (AMD EPYC).", "LDA single points in our DFT code, with a search for lower electronic states (96 atoms): 39 s on 16 vCPUs (AMD EPYC).", "HSE06 single points in our DFT code, with a search for lower electronic states (96 atoms): 29 s on one H200.", "r²SCAN+rVV10 single points in our DFT code, with a search for lower electronic states and Berry phases (96 atoms): 112 s on 8 vCPUs (AMD EPYC).", "r²SCAN single points in our DFT code, with a search for lower electronic states and Berry phases (96 atoms): 71 s on 16 vCPUs (AMD EPYC).", "PBEsol single points in our DFT code, with a search for lower electronic states and Berry phases (96 atoms): 57 s on 16 vCPUs (AMD EPYC).", "LDA single points in our DFT code, with a search for lower electronic states and Berry phases (96 atoms): 72 s on 16 vCPUs (AMD EPYC)."]}